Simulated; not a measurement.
{"formula": "Tl2PbNp3O12", "space_group": "C2/m", "property": "electric field gradients and quadrupole couplings", "method": {"name": "r²SCAN+U (U = 1 eV on Np)", "program": "dft", "known_error": "In our tests on 74 crystals, none a known magnet or with a U, 83 quadrupole couplings lay typically 10% from the measured ones, but small ones can be far off, and in four salts with nearly degenerate d orbitals Fe's Mössbauer splittings were mostly 1.6 to 3 times too large."}, "notes": ["The gradients are for atoms at rest. Vzz is the tensor's principal value of largest size. A coupling is the size of eQVzz/h, for the isotope's tabulated quadrupole moment Q (Stone, IAEA, INDC(NDS)-0833, 2021). A site's number counts its element's sites in the structure's order.", "Spin–orbit coupling is left out, which can move the gradients at and beside Tl, Pb and Np. In our tests it moved some heavy elements' by next to nothing, and Bi's in Bi₂Se₃ by over half.", "We haven't compared a gradient at Tl and Pb with measurement, so the known error doesn't cover it.", "The gradients are those of the magnetic state, whose order, uneven filling of the orbitals or slight distortion can give a site a gradient or an asymmetry that the structure's symmetry forbids. Where it makes a site's atoms differ, the largest is given. An NQR line leaves out the hyperfine field of that order, which would split it.", "The remaining notes are on the crystal's structure and ground state.", "The ground state's moments on neptunium are the spins alone, without the orbital moments that spin–orbit coupling brings. The real moments on neptunium, and their order, may be quite different, or they may vanish.", "The ground state's two gaps alone don't show whether spin–orbit coupling has inverted the bands.", "With spin–orbit coupling a gap in r²SCAN+U is usually too narrow, unless the bands are inverted, so it needn't be nearer the real one than the gap without.", "r²SCAN+U can choose the wrong magnetic order, or give one to a crystal that really has none.", "With a U, an order of the f orbitals can distort a crystal far more than it really does."], "caution": "Some of these results are doubtful; see the notes after them.", "values": {"sites": {"Tl": {"Vzz_1e21_V_per_m2": -9.18, "asymmetry": 0.63}, "Pb": {"Vzz_1e21_V_per_m2": -12.8, "asymmetry": 0.74}, "Np1": {"Vzz_1e21_V_per_m2": null}, "Np2": {"Vzz_1e21_V_per_m2": null}, "O1": {"Vzz_1e21_V_per_m2": 3.74, "asymmetry": 0.49, "Vzz_axis": "towards a neighbouring Np", "isotope": "17O", "quadrupole_coupling_size_MHz": 2.31, "highest_NQR_line_MHz": 0.665}, "O2": {"Vzz_1e21_V_per_m2": 3.04, "asymmetry": 0.97, "Vzz_axis": "along b", "isotope": "17O", "quadrupole_coupling_size_MHz": 1.88, "highest_NQR_line_MHz": 0.5}, "O3": {"Vzz_1e21_V_per_m2": -3.54, "asymmetry": 0.77, "Vzz_axis": "at 79° to its shortest bond (to Np)", "isotope": "17O", "quadrupole_coupling_size_MHz": 2.19, "highest_NQR_line_MHz": 0.601}, "O4": {"Vzz_1e21_V_per_m2": 4.35, "asymmetry": 0.26, "Vzz_axis": "towards a neighbouring Np", "isotope": "17O", "quadrupole_coupling_size_MHz": 2.69, "highest_NQR_line_MHz": 0.796}}}, "structure": {"cell": {"a": 11.917, "b": 8.087, "c": 7.138, "beta": 116.2}, "sites": [["Tl", "4i", 0.3813, 0, 0.5884], ["Pb", "2a", 0, 0, 0], ["Np", "2c", 0, 0, 0.5], ["Np", "4e", 0.25, 0.25, 0], ["O", "4i", 0.1353, 0, 0.4401], ["O", "4i", 0.2556, 0, 0.1063], ["O", "8j", 0.0818, 0.1863, 0.7479], ["O", "8j", 0.16, 0.2993, 0.1438]], "relaxed_in": "r²SCAN+U (U = 1 eV on Np)", "starting_structure": "a calculated one from the Alexandria database"}, "ground_state": {"method": "r²SCAN+U", "program": "dft", "energy_above_hull_meV_per_atom": 115, "magnetic_order": "ferromagnetic", "kind_of_order_is_decided_in_this_method": false}, "notes_on_the_results": {"notes": ["In 10²¹ V/m², Vzz comes out as +72.4 (asymmetry 0.37) at Np1 and +101 (asymmetry 0.29) at Np2. That isn't given as a value, since the f shell may be partly filled, and this calculation can't be relied on for which of its orbitals are filled.", "By Löwdin's projections, O1's p orbital along the axis of Vzz holds 1.44 electrons, and the two across it 1.58 each on average; O3's p orbital along the axis of Vzz holds 1.65 electrons, and the two across it 1.54 each on average; O4's p orbital along the axis of Vzz holds 1.43 electrons, and the two across it 1.56 each on average. These counts move charge from anions to cations, so they compare only between sites with like neighbours, and to about 0.03 electron. In our tests an imbalance of under 0.2 electron followed the gradient poorly.", "Where the asymmetry is near 1, Vzz's sign and axis say little.", "The remaining notes are on the crystal's structure and ground state.", "The crystal's relaxation began in space group R-3m with 18 atoms in the primitive cell, and didn't keep that symmetry.", "The magnetic order is undecided, since the lowest states are too close to rank with confidence. The spins lie 7.1 Å or more apart and hardly couple, so they would be paramagnetic at all but the lowest temperatures.", "The electrons with a U may settle in several states, and this is the lowest that a search found in this cell."]}, "run_times": {"this_property": ["r²SCAN+U single point with electric field gradients (18 atoms, 144 k-points, spin-polarised): 27 s on 16 vCPUs (AMD EPYC).", "r²SCAN+U single point (18 atoms, 144 k-points, spin-polarised): 89 s on 16 vCPUs (Intel Xeon).", "Together these used 31 vCPU-minutes."]}}